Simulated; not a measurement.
{"formula": "NaNd2CuS4", "space_group": "Cmcm", "property": "refractive index and optical absorption", "method": {"name": "r²SCAN by independent particles, moved to HSE06's gap, without excitons, local fields, phonons or spin–orbit coupling", "program": "our DFT code", "known_error": "We have no test with 4f electrons held in the core, and in our tests on 54 other crystals with direct gaps over 1.2 eV, it missed the refractive index measured below the gap by 3% on average."}, "notes": ["The 4f electrons of Nd are held in the core, so every transition from or to them is missing, and the real crystal can absorb light below these onsets.", "The onsets share the error of HSE06's gap. In our tests on 80 compounds of Cu or Ag, HSE06 missed the measured gap by 0.35 eV on average, and was usually too narrow.", "Coordinates of k are in the reciprocal axes of the conventional cell.", "The remaining notes are on the crystal's structure and ground state.", "Nd is calculated as trivalent, with its 4f electrons held in the core, so their moment and levels are left out. Its PAW file is pslibrary's, regenerated with an added f projector that was set by agreement with VASP.", "r²SCAN puts Cu's and Ag's filled d levels too high, so such a compound's gap is typically 0.6 to 1.1 eV too narrow, and can close."], "caution": "Some of these results are doubtful; see the notes after them.", "values": {"refractive_index_at_long_wavelengths": 2.42, "electronic_permittivity": 5.85, "refractive_index_at_589_nm": 2.64, "refractive_index_at_589_nm_by_polarisation": {"along a": 2.61, "along b": 2.57, "along c": 2.73}, "birefringence_at_long_wavelengths": 0.133, "birefringence_at_589_nm": 0.161, "abbe_number": null, "onset_of_direct_absorption_at_1_per_μm_eV": 2.16, "onset_above_band_gap_eV": 0.38, "onset_of_direct_absorption_at_10_per_μm_eV": 3.48, "direct_absorption_at_589_nm_per_μm": 0.42, "efficiency_of_an_ideal_solar_cell_0.5_μm_thick_by_direct_absorption_percent": 13.8}, "structure": {"cell": {"a": 4.023, "b": 13.433, "c": 13.978}, "sites": [["Na", "4c", 0, 0.1095, 0.25], ["Nd", "8f", 0, 0.365, 0.0651], ["Cu", "4c", 0, 0.841, 0.25], ["S", "4a", 0, 0, 0], ["S", "4c", 0, 0.4407, 0.25], ["S", "8f", 0, 0.2688, 0.6201]], "relaxed_in": "r²SCAN", "starting_structure": "a calculated one from the Alexandria database"}, "ground_state": {"method": "r²SCAN", "program": "our DFT code", "energy_above_hull_meV_per_atom": 31, "magnetic_order_without_4f_moments": "none"}, "notes_on_the_results": {"notes": ["Every transition is moved up by 0.76 eV, which makes the least direct gap 1.89 eV, as in HSE06. The band gap in HSE06 is 1.78 eV, and without phonons nothing is absorbed between the two.", "The transition across r²SCAN's least direct gap, at the zone-boundary point k = (0, 1, 0), is forbidden or nearly so: its Kane energy 2|p|²/m is under 0.01 eV. The first transition at that point whose mean Kane energy is 1 eV or more lies 1.30 eV higher.", "Some polarisation reaches 1 per μm at 2.13 eV, and at 3.02 eV all of them do, a spread of 0.89 eV. By axis, it is first reached at 3.01 eV along a, 2.16 eV along b and 2.13 eV along c.", "Up to 9 eV, the mean ε₂, smoothed by 0.1 eV, has peaks of 8.7 at 4.2 eV, 5.5 at 5.1 eV and 7.1 at 7.3 eV.", "Light of 589 nm lies above the direct gap, so the index there is the real part of a complex one, which we haven't tested and which can change fast with the wavelength. The mean index rises by 0.1106 from 656 to 486 nm, for an Abbe number of 14.8, which doesn't count, since the crystal absorbs at or near those wavelengths.", "Sunlight (AM1.5G) offers 20.1 mA/cm² above the band gap of 1.78 eV, of which a film 500 nm thick on a mirror, with no reflection at its front, absorbs 10.2 by direct transitions. With only the radiative loss of a perfect absorber with that gap, a film's efficiency would be 13.8%."]}, "run_times": {"this_property": ["Our DFT code, HSE06 single point with band energies (16 atoms, 40 k-points, bands at 2 k-points): 2.3 min on 16 vCPUs (AMD EPYC).", "Our DFT code, r²SCAN single point with independent-particle optics (16 atoms, 48 k-points, 24-point k-mesh for the optics, 164 bands, k·p interpolation between the k-points): 81 s on 4 vCPUs (AMD EPYC).", "Our DFT code, r²SCAN single point with independent-particle optics (16 atoms, 48 k-points, 1 k-point for the optics, 44 empty bands): 18 s on 4 vCPUs (AMD EPYC).", "Together these used 43 vCPU-minutes."]}}